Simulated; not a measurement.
{"formula": "FrCl4F", "space_group": "C2/m", "property": "electric field gradients and quadrupole couplings", "method": {"name": "r²SCAN+rVV10", "program": "dft", "known_error": "In our tests on 74 crystals, 83 quadrupole couplings of various elements lay typically 10% from the measured ones, and within 25% four times in five, though small ones can be far off."}, "notes": ["The gradients are for atoms at rest. Vzz is the tensor's principal value of largest size. A coupling is the size of eQVzz/h, for the isotope's tabulated quadrupole moment Q (Stone, IAEA, INDC(NDS)-0833, 2021). A site's number counts its element's sites in the structure's order.", "We haven't compared a gradient at Fr with measurement, so the known error doesn't cover it.", "The values leave out spin–orbit coupling.", "The remaining notes are on the crystal's structure and ground state.", "Nearly all the compounds of Fr from which the hull is built are copies of like elements' compounds, so a missing competing phase is likelier than usual.", "The gap of a halide in r²SCAN+rVV10 is typically 25 to 35% too narrow, by our tests."], "structure": {"cell": {"a": 9.654, "b": 5.943, "c": 6.968, "beta": 96.02}, "sites": [["Fr", "2a", 0, 0, 0], ["Cl", "4i", 0.1577, 0, 0.5556], ["Cl", "4i", 0.3253, 0, 0.7676], ["F", "2b", 0, 0.5, 0]], "relaxed_in": "r²SCAN+rVV10", "starting_structure": "a guess, made by putting other elements into another crystal's structure, with its cell estimated from like compounds, by learned potentials and a fit to DFT's volumes"}, "values": {"sites": {"Fr": {"Vzz_1e21_V_per_m2": -28.4, "asymmetry": 0.35}, "Cl1": {"Vzz_1e21_V_per_m2": 45.5, "asymmetry": 0.07, "Vzz_axis": "towards a neighbouring Cl", "isotope": "35Cl", "quadrupole_coupling_size_MHz": 89.9, "highest_NQR_line_MHz": 45.0}, "Cl2": {"Vzz_1e21_V_per_m2": 57.9, "asymmetry": 0.0, "Vzz_axis": "along its bonds to Cl and F", "isotope": "35Cl", "quadrupole_coupling_size_MHz": 114, "highest_NQR_line_MHz": 57.2}, "F": {"Vzz_1e21_V_per_m2": 16.3, "asymmetry": 0.03}}}, "ground_state": {"method": "r²SCAN+rVV10", "program": "dft", "energy_above_hull_meV_per_atom": 73, "magnetic_order": "none"}, "notes_on_the_results": {"notes": ["By Löwdin's projections, Cl1's p orbital along the axis of Vzz holds 1.20 electrons, and the two across it 1.98 each on average; Cl2's p orbital along the axis of Vzz holds 1.02 electrons, and the two across it 1.98 each on average. These counts move charge from anions to cations, so they compare only between sites with like neighbours, and to about 0.03 electron. In our tests such counts followed large changes of a gradient, but not always those of about 10%.", "The remaining notes are on the crystal's structure and ground state.", "The crystal's relaxation began in space group C2/c with 12 atoms in the primitive cell, and ended within 0.03 Å of the higher symmetry of space group C2/m."]}, "run_times": {"this_property": ["r²SCAN+rVV10 single point with electric field gradients (6 atoms, 192 k-points): 19 s on 4 vCPUs (Intel Xeon).", "r²SCAN+rVV10 single point (6 atoms, 192 k-points): 27 s on 4 vCPUs (Intel Xeon).", "Together these used 3.1 vCPU-minutes."]}}